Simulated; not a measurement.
{"formula": "Ta7Mo", "space_group": "R-3m", "property": "electric field gradients and quadrupole couplings", "method": {"name": "r²SCAN", "program": "dft", "known_error": "In our tests on 74 crystals, 83 quadrupole couplings of various elements lay typically 10% from the measured ones, and within 25% four times in five, though small ones can be far off."}, "notes": ["The gradients are for atoms at rest. Vzz is the tensor's principal value of largest size. A coupling is the size of eQVzz/h, for the isotope's tabulated quadrupole moment Q (Stone, IAEA, INDC(NDS)-0833, 2021). A site's number counts its element's sites in the structure's order.", "Spin–orbit coupling is left out, which can move the gradients at and beside Ta. In our tests it moved some heavy elements' by next to nothing, and Bi's in Bi₂Se₃ by over half."], "caution": "Some of these results are doubtful; see the notes after them.", "structure": {"cell": {"a": 4.636, "c": 22.812}, "sites": [["Ta", "3a", 0, 0, 0], ["Ta", "6c", 0, 0, 0.1275], ["Ta", "6c", 0, 0, 0.253], ["Ta", "6c", 0, 0, 0.3778], ["Mo", "3b", 0, 0, 0.5]], "relaxed_in": "r²SCAN", "starting_structure": "a calculated one from the Alexandria database"}, "values": {"sites": {"Ta1": {"Vzz_1e21_V_per_m2": -1.28, "asymmetry": 0.0, "isotope": "181Ta", "quadrupole_coupling_size_MHz": 97.9, "highest_NQR_line_MHz": 21.0}, "Ta2": {"Vzz_1e21_V_per_m2": null}, "Ta3": {"Vzz_1e21_V_per_m2": -0.63, "asymmetry": 0.0, "isotope": "181Ta", "quadrupole_coupling_size_MHz": 48.1, "highest_NQR_line_MHz": 10.3}, "Ta4": {"Vzz_1e21_V_per_m2": -1.53, "asymmetry": 0.0, "isotope": "181Ta", "quadrupole_coupling_size_MHz": 117, "highest_NQR_line_MHz": 25.2}, "Mo": {"Vzz_1e21_V_per_m2": 0.27, "asymmetry": 0.0, "Vzz_axis": "along c (towards a neighbouring Ta)", "isotope": "95Mo", "quadrupole_coupling_size_MHz": 0.145, "highest_NQR_line_MHz": 0.044}}}, "ground_state": {"method": "r²SCAN", "program": "dft", "energy_above_hull_meV_per_atom": 23, "magnetic_order": "none"}, "notes_on_the_results": {"notes": ["In 10²¹ V/m², Vzz comes out as −0.38 (asymmetry 0.00) at Ta2. That isn't given as a value, since it changes much with the k-points.", "At Mo, a coarser mesh of k-points changes the gradient by 24%.", "By Löwdin's projections, Mo's d orbitals hold 5.41 electrons, and dxy + dx²−y² − (dxz + dyz)/2 − dz² is 0.00, with z along the axis of Vzz. These counts move charge from anions to cations, so they compare only between sites with like neighbours, and to about 0.03 electron. A positive imbalance makes Vzz more positive, but uneven p orbitals, which aren't counted, often outweigh it.", "At Ta1, Ta3 and Ta4, a coarser mesh of k-points may change the gradient by up to a quarter, or by 0.04 × 10²¹ V/m² where it is small.", "The remaining notes are on the crystal's structure and ground state.", "Another structure of this formula, one from Alexandria in space group Cmmm, lies 5 meV per atom below the crystal."]}, "run_times": {"this_property": ["r²SCAN single point with electric field gradients (8 atoms, 2,916 k-points): 16 s on 16 vCPUs (Intel Xeon).", "r²SCAN single point with electric field gradients (8 atoms, 1,372 k-points): 32 s on 4 vCPUs (Intel Xeon).", "r²SCAN single point (8 atoms, 784 k-points): 19 s on 4 vCPUs (Intel Xeon).", "Together these used 7.7 vCPU-minutes."]}}